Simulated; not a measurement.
{"film": "amorphous In–Ga–Zn oxide (In:Ga:Zn = 10:1:1)", "defect": "an oxygen vacancy", "method": "Plane-wave PAW DFT in VASP 6.6.1, with the potentials In_d, Ga_d_GW, Zn, O and H, at 450 eV, in a periodic amorphous cell of about 72 metal atoms, made self-consistent at the one k-point (¼, ¼, ¼). Each run begins with a rough one in PBEsol, which in a charged cell gives a BRMIX warning, as it starts from neutral atoms. Every run is a single point at a structure that r²SCAN relaxed in our DFT code, in a cell that a learned potential had quenched. A defect's structure is a minimum from a search about one site. It needn't be the lowest there, nor its charge the stable one. The cell has one defect for about 100 O, and a uniform background cancels any charge. Its O are matched to the perfect film's by the least movement, which also names any vacant site, and a distance from the defect is from the nearest of that site and its H. The O K edge is the absorption of X-rays by one O's 1s electron, in the dipole approximation, as the mean of three polarisations. The cell is made self-consistent, without spin, with a whole 1s electron or half of one taken from that O and from the cell, in the meta-GGA r²SCAN or LAK. With that density held, the empty levels are found at four special k-points. A line's energy is its level, plus the cost in total energy of the whole hole in the same functional, plus one constant for each method, which puts crystalline ZnO's highest peak at 537.6 eV, the median of seven published spectra, which span 1.1 eV. Lines are Gaussians, 1 eV wide at half height, and there are no vibrations or excitations of a second electron. Everything is for 528 to 548 eV. The edge is where the cross-section first reaches 0.25 Mb, the mean energy is weighted by it, and a peak is a maximum that stands out by 3% of the highest. An initial-state shift is the depth of r²SCAN's 1s level with no hole, less the mean in the perfect cell. For that, the levels of the half of the atoms that lie furthest from the defect are aligned with the perfect cell's. The O is the hydroxyl's, or at a vacancy the one within 4 Å whose level the vacancy changes most, up or down. It's compared with the O at the same site of the perfect film. A film's spectrum would be the mean over all its O. The initial-state shifts aren't corrected for the charged defect's periodic images or background. In, Ga and Zn count as bonded to O within 2.65, 2.35 and 2.5 Å, and to H within 2.45, 2.2 and 2.25, and H to O within 1.3.", "film's_making": "The film is modelled by 7 cubic, periodic and stoichiometric cells of 177 atoms, with no surface and no hydrogen of their own. A learned potential cooled each from a melt, at 30 K/ps from 1,900 to 700 K, at no pressure. Most compositions were cooled more slowly, but those like this one then tend to crystallise. 1 more of this film's cells was dropped for beginning to crystallise. r²SCAN relaxed the cells to zero pressure, though a cube keeps a shear stress of about 1 GPa, and aged them: it put a vacancy (neutral, and +2) or a proton at each O, or a hydride beside each metal atom, relaxed, undid that and relaxed again, and kept any form that was over 0.04 eV lower with no O–O or metal–metal bond. A wider search can still find lower ones. A sputtered or ALD film isn't made so, and its structure may differ.", "known_errors": "At three sites in r²SCAN with a whole hole, a 3×3×3 mesh in place of the four k-points changed the cross-section by 1% on average, and moved the edge and peaks by at most 0.1 eV, though a faint peak can come or go. No larger cell was tried, and no second code has repeated a spectrum.", "lab_check": "Six measured peaks of crystalline β-Ga₂O₃, In₂O₃ and Mg(OH)₂ were compared with our nearest ones. On the scale that we had fixed beforehand, from the highest peaks of ZnO and MgO, r²SCAN's with a whole hole were 1.0 eV off on average, or 30% of the peaks' spacing, which misses our bar of 15%. That matched different peaks of MgO, so after seeing the spectra we set the scale here on ZnO alone. On it the miss is 0.5 eV (15%) with a whole hole in either functional, which is no fresh test. Half a hole does as well on the oxides, but gives no separate first peak in the hydroxide. The heights weren't checked, and we found no measured spectrum of a film like these or of a defect.", "series": "O K edges: oxygen vacancies in amorphous In–Ga–Zn oxide (In:Ga:Zn = 10:1:1)", "cell": {"name": "cell 6, site 125", "atoms_with_no_defect": "In60 Ga6 Zn6 O105", "side_Å": 13.31, "film's_density_g/cm³": 6.57}, "charge": "+2", "metals_about_the_vacant_site_in_the_perfect_film": "In4", "atoms_within_4_Å_of_the_defect_or_described_below,_by_their_numbers_in_this_cell,_xyz_in_Å": "the vacant site: 0.00 0.00 0.00; O 160: -1.02 0.75 1.04; O 100: -0.28 -0.53 -1.83; In 52: 1.17 1.13 1.26; In 6: -2.00 0.39 -0.85; In 22: 0.18 -2.35 0.67; O 152: 1.12 -0.93 2.00; O 95: 2.27 0.87 -0.59; In 41: 1.78 -0.72 -1.90; In 10: -0.76 -0.37 2.85; O 161: 1.66 -2.49 -0.77; O 77: -1.68 -2.08 1.89; O 126: 1.03 3.15 0.55; O 175: -2.75 -1.51 -1.33; O 135: -2.45 2.53 -0.68; O 115: 0.39 1.42 3.34; In 48: 2.11 2.93 -1.37; In 24: -0.91 3.80 -0.06; O 89: -2.46 0.78 -3.00; In 49: -1.62 -1.33 -3.36; O 119: 3.13 1.16 2.17; O 148: -3.96 0.39 0.29", "about_this_form": ["The film doesn't go back once this defect is undone, so its changes include a lasting rearrangement."], "O": "atom 100", "is": "the most changed O within 4 Å", "neighbours_(and_how_many_O_each_metal_has)": "In at 2.07 Å (5 O), In at 2.18 Å (6 O), In at 2.18 Å (6 O)", "from_the_defect_Å": 1.93, "in_the_perfect_film": "Zn at 2.05 Å (4 O), In at 2.07 Å (5 O), In at 2.22 Å (6 O), In at 2.40 Å (6 O)", "moved_from_there_Å": 1.34, "initial-state_shift_in_r²SCAN_eV": -0.36, "of_which_the_change_from_the_perfect_film_eV": -0.46, "absorption_in_the_perfect_film": {"cross-section_in_Mb_at_every_0.5_eV_from_528_eV": {"r²SCAN, whole hole": "0.00 0.00 0.00 0.00 0.01 0.05 0.13 0.26 0.49 0.78 0.93 0.99 1.02 0.85 0.74 0.72 0.65 0.59 0.57 0.63 0.64 0.58 0.55 0.52 0.51 0.49 0.40 0.37 0.38 0.36 0.34 0.35 0.35 0.37 0.38 0.37 0.40 0.44 0.45 0.44 0.43", "r²SCAN, half a hole": "0.00 0.00 0.00 0.01 0.03 0.08 0.16 0.29 0.51 0.76 0.93 1.09 1.06 0.95 0.98 0.92 0.81 0.71 0.74 0.78 0.73 0.70 0.68 0.68 0.68 0.58 0.50 0.49 0.46 0.43 0.43 0.41 0.41 0.42 0.40 0.41 0.46 0.49 0.51 0.50 0.47", "LAK, whole hole": "0.00 0.00 0.00 0.00 0.02 0.06 0.14 0.27 0.49 0.77 0.92 1.02 1.03 0.84 0.73 0.70 0.62 0.56 0.53 0.59 0.59 0.53 0.52 0.50 0.49 0.47 0.39 0.35 0.37 0.36 0.34 0.36 0.35 0.37 0.38 0.37 0.40 0.43 0.44 0.44 0.42"}, "peaks_in_eV_(and_Mb)": {"r²SCAN, whole hole": "533.8 (1.03), 537.8 (0.65)", "r²SCAN, half a hole": "533.7 (1.11), 537.4 (0.79), 547.2 (0.51)", "LAK, whole hole": "533.8 (1.05), 537.8 (0.61)"}, "edge_eV": {"r²SCAN, whole hole": 531.46, "r²SCAN, half a hole": 531.36, "LAK, whole hole": 531.43}, "mean_energy_eV": {"r²SCAN, whole hole": 538.38, "r²SCAN, half a hole": 538.45, "LAK, whole hole": 538.36}}, "absorption_with_the_defect": {"cross-section_in_Mb_at_every_0.5_eV_from_528_eV": {"r²SCAN, whole hole": "0.00 0.00 0.00 0.01 0.03 0.08 0.20 0.43 0.76 1.06 1.12 0.86 0.58 0.52 0.55 0.50 0.48 0.55 0.56 0.55 0.54 0.55 0.55 0.59 0.60 0.54 0.48 0.49 0.48 0.42 0.39 0.38 0.39 0.42 0.43 0.40 0.39 0.41 0.39 0.36 0.33", "r²SCAN, half a hole": "0.00 0.00 0.01 0.03 0.07 0.15 0.28 0.48 0.76 1.02 1.17 1.01 0.77 0.71 0.64 0.58 0.64 0.67 0.64 0.61 0.61 0.62 0.67 0.75 0.77 0.69 0.63 0.59 0.53 0.49 0.46 0.44 0.48 0.50 0.46 0.44 0.47 0.46 0.44 0.42 0.35", "LAK, whole hole": "0.00 0.00 0.00 0.01 0.03 0.09 0.22 0.45 0.78 1.05 1.10 0.84 0.58 0.53 0.53 0.47 0.45 0.51 0.54 0.54 0.52 0.50 0.51 0.57 0.60 0.54 0.47 0.49 0.48 0.42 0.39 0.38 0.38 0.42 0.42 0.39 0.39 0.40 0.38 0.35 0.32"}, "peaks_in_eV_(and_Mb)": {"r²SCAN, whole hole": "532.8 (1.14), 539.9 (0.61), 544.8 (0.43)", "r²SCAN, half a hole": "533.0 (1.17), 536.4 (0.67), 539.8 (0.78), 544.3 (0.51)", "LAK, whole hole": "532.8 (1.12), 537.0 (0.54), 539.9 (0.60), 544.8 (0.43)"}, "edge_eV": {"r²SCAN, whole hole": 531.13, "r²SCAN, half a hole": 530.9, "LAK, whole hole": 531.09}, "mean_energy_eV": {"r²SCAN, whole hole": 538.39, "r²SCAN, half a hole": 538.41, "LAK, whole hole": 538.36}}, "change_from_the_perfect_film_eV": {"edge": {"r²SCAN, whole hole": -0.33, "r²SCAN, half a hole": -0.46, "LAK, whole hole": -0.34}, "mean energy": {"r²SCAN, whole hole": 0.01, "r²SCAN, half a hole": -0.04, "LAK, whole hole": 0.0}}, "run_times": ["r²SCAN ground state, with core levels and field gradients, in VASP, 2 runs (176 to 177 atoms): 793 to 828 s each on 16 vCPUs (AMD EPYC).", "r²SCAN single point with a core hole, and its absorption at that density, in VASP, 2 runs (176 to 177 atoms): 1,623 to 2,920 s each on 16 vCPUs (AMD EPYC).", "r²SCAN single point with half a core hole, and its absorption at that density, in VASP, 2 runs (176 to 177 atoms): 1,478 to 3,148 s each on 16 vCPUs (AMD EPYC).", "LAK single point with a core hole, and its absorption at that density, in VASP, 2 runs (176 to 177 atoms): 1,773 to 3,425 s each on 16 vCPUs (AMD EPYC).", "LAK ground state, with core levels and field gradients, in VASP, 2 runs (176 to 177 atoms): 693 to 716 s each on 16 vCPUs (AMD EPYC, Intel Xeon)."]}